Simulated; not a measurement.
{"step": "N–H + H on an anion → bare N + H₂, in a cell of charge +1", "site": "a dangling bond on N, backed by two Si", "place": "3.7 Å into the amorphous Si₄O₅N₂ from interface 2, Si(001) under Si₄O₅N₂", "stack": "Si₄O₅N₂ on Si(001)", "series": ["the step X–H + H on an anion → bare X + H₂, in a cell of charge +1 (X is the site's own atom), at the dangling bonds in a stack of Si₄O₅N₂ on Si(001)"], "model": "The clean cell has 236 atoms and is 11.5 × 11.5 Å in the plane. It repeats 18 Å of Si and 11 Å of amorphous Si₄O₅N₂, with no vacuum. In the plane the Si has r²SCAN's lattice constant (a = 5.444 Å). The film is one small, fully bonded network of about 2.4 g/cm³, which stands in for the glass. The channel's atoms with one, two and three bonds to O or N number 4, 4 and 1 at interface 1, and 4, 5 and 3 at interface 2. The cell is one of 48 networks that were annealed by switching bonds under a model of springs, with six H atoms on chosen sorts of site. The learned potential PET-MAD relaxed the lowest, and r²SCAN chose among eight for a low energy, a clean gap, a small field in the channel and a usual density. The cell was aged until 47 anneals and pushes with PET-MAD proposed nothing that r²SCAN put 0.01 eV lower. r²SCAN then relaxed its atoms and its period. A real interface has many local structures, and this is only one.", "method": "Plane-wave PAW DFT in our DFT code, with waves that fade out about a cutoff of 510 eV and end at 561, the one k-point (¼, ¼, ¼) and 0.01 eV of Gaussian smearing. A model of springs sketched routes for this step, with its possible partners and the sides from which they meet. A learned potential followed those, and proposed 3 routes. The meta-GGA r²SCAN took a single point at each one's top, and relaxed the ends of each, with all atoms free in a fixed lattice. It ran a climbing-image nudged elastic band of five inner images on 1 of them. That path dipped under an end, so it was run again from the dip. The values in the screened hybrid HSE06 and the double range-separated hybrid HISS are single points on r²SCAN's structures. A charge's periodic images are removed by this study's own solution of Komsa and Pasquarello's model for layered dielectrics. A band edge is the bulk's in the same functional, lined up by the potential in its layer. Every functional's start, top and end were solved with a search for lower electronic states. This is one step at one site of one model, and another mechanism can be lower. The energies have no vibrations, tunnelling or temperature.", "known_errors": "Against 10 measured activation energies of H₂'s reaction with dangling bonds and of the H's loss, with zero-point terms, HSE06 was 0.35 eV off on average (16% of their size). That missed our marks, but beat predicting no change between like cases. The others' mean misses were: HISS 0.36 eV (17%), r²SCAN 0.39 eV (18%). At the Si and Ge of a channel, its barriers counted from H₂ in the gas were on average 0.33 eV too low (21%), and its energies to free an H atom 0.48 eV too high (18%). Some of the measured barriers count from H₂ dissolved in the oxide, which could move that first error by 0.1 eV (6%) either way. Those are all in Si, SiGe, SiC or SiO₂, and no other material's, passivant's or step's energy was checked. In 162 cases drawn at random, a wider search from another seed found a top over 0.1 eV lower in r²SCAN for 11, by up to 1.05 eV (65% of its barrier). In 124 cases, VASP's r²SCAN barrier on the same structures differed by 0.01 eV on average (0.9%).", "notes": ["The hybrids' values are single points on r²SCAN's path.", "In HSE06, HISS and r²SCAN the top has a hole in the stack's own bands, or on atoms further from the site. Its energy then may depend on this thin cell, so no barrier or reaction energy uses it.", "In HSE06, HISS and r²SCAN the end has two holes in the stack's own bands, or on atoms further from the site. Its energy then may depend on this thin cell, so no barrier or reaction energy uses it."], "conventions": "The reaction energy is the end's less the start's. Each is this route's own local minimum, with the reactants or the products side by side, and their lowest form can lie well under it. Atoms keep their numbers in the clean stack, but for added ones and the site's own H, which follow those, and z runs across the layers. Each near atom is given in one periodic image, so a bond may cross the cell's edge. An IAO charge is an atom's charge in our DFT code's intrinsic atomic orbitals. This thin cell's gap is wider than the bulk's, so it can hold a carrier on atoms that it would leave in a thick layer.", "bonds_in_r²SCAN": {"broken": ["N145–H237", "N145–H238"], "formed": ["H237–H238"]}, "paths": {"r²SCAN": {"note": "These energies are of the electronic state that the band followed. With the atoms unmoved, the search for lower states lowered the top by 1.06 eV. Only the start, top and end were searched.", "distance_along_it_angstrom": [0.0, 0.95, 2.05, 2.81, 3.5, 4.29, 5.25], "uncorrected_energy_eV": [0.0], "lengths_angstrom": {"N145–H237": [1.02, 1.02, 1.01, 1.08, 1.64, 2.08, 2.32], "N145–H238": [1.02, 1.34, 2.55, 2.32, 2.42, 2.83, 3.06], "O235–H238": [2.7, 3.42, 4.19, 3.68, 3.43, 3.98, 4.58], "H237–H238": [1.62, 1.7, 1.96, 1.27, 0.78, 0.75, 0.74]}}}, "hydrogen's_vibrations_in_r²SCAN": {"moving_atoms_with_all_others_held": ["H237", "H238"], "harmonic_modes_per_cm": {"start": [528, 1002, 1024, 1516, 3317, 3327], "top": ["132i", 171, 286, 399, 1029, 3384], "end": [208, 308, 392, 446, 508, 4347]}, "zero_point_energy_to_add_eV": {"barrier": {"H": -0.338, "D": -0.239}, "reverse_barrier": {"H": -0.058, "D": -0.041}, "reaction_energy": {"H": -0.279, "D": -0.198}}}, "electrons_in_HSE06": {"gap of Si, eV": 1.13, "start": {"iao_charges": {"H237": 0.36, "H238": 0.36, "N145": -0.85, "O235": -0.9}}, "top": {"iao_charges": {"H237": 0.32, "H238": 0.0, "N145": -1.06, "O235": -0.9}, "hirshfeld_spins": {"H238": 0.77}}, "end": {"iao_charges": {"H237": 0.03, "H238": -0.04, "N145": -1.12, "O235": -0.91}, "hirshfeld_spins": {"N145": -0.15}}}, "ends_in_r²SCAN": {"start": [{"atom": "H237", "bonds_angstrom": {"N145": 1.023}}, {"atom": "H238", "bonds_angstrom": {"N145": 1.023}}, {"atom": "N145", "bonds_angstrom": {"H237": 1.023, "H238": 1.023, "Si153": 1.86, "Si151": 1.863}, "bond_angles_degrees": [104.6, 104.7, 110.5, 111.0, 111.1, 114.2]}, {"atom": "O235", "bonds_angstrom": {"Si151": 1.609, "Si173": 1.651}, "bond_angles_degrees": [132.7]}], "end": [{"atom": "H237", "bonds_angstrom": {"H238": 0.745}}, {"atom": "H238", "bonds_angstrom": {"H237": 0.745}}, {"atom": "N145", "bonds_angstrom": {"Si151": 1.643, "Si153": 1.645}, "bond_angles_degrees": [117.1]}, {"atom": "O235", "bonds_angstrom": {"Si173": 1.62, "Si151": 1.639}, "bond_angles_degrees": [141.2]}]}, "near_atoms_in_r²SCAN_angstrom": {"start": {"H238": [0.76, 1.55, 0.43], "H237": [0.0, 2.33, -0.77], "N145": [0.29, 2.43, 0.21], "O220": [-0.38, -1.17, 2.36], "N130": [-1.74, 1.2, 1.87], "O189": [1.14, -0.82, -2.48], "O236": [2.35, -1.54, 0.65], "O198": [-1.94, -2.2, 0.47], "Si153": [-1.18, 2.69, 1.32], "O186": [-2.9, -0.42, -1.29], "O227": [1.77, 1.69, -2.7], "O193": [0.61, 0.98, 3.48], "Si151": [1.61, 3.73, 0.37], "O235": [2.81, 3.06, -0.47], "O217": [-2.17, 3.55, 0.37], "O221": [-0.53, 3.56, 2.49], "N123": [2.02, 3.68, 2.0], "Si179": [2.16, 3.17, -3.23], "O196": [1.24, 4.18, -2.35], "O190": [-1.21, 4.97, -1.6], "N124": [0.95, 5.28, -0.04], "Si161": [0.38, 5.36, -1.67], "Si173": [4.12, 3.69, -1.24], "N133": [4.71, 2.78, 2.06], "N135": [3.89, 3.4, -2.92], "Si172": [3.63, 4.03, 2.49], "N143": [5.57, 2.99, -0.64], "O204": [3.92, 5.27, -0.87]}, "top, those over 0.1 Å from the start": {"H238": [0.0, 0.0, 0.0], "H237": [0.23, 1.87, -0.56], "N145": [0.24, 2.53, 0.21], "Si153": [-1.13, 2.7, 1.22], "Si151": [1.54, 3.64, 0.37], "O217": [-2.26, 3.58, 0.44]}, "end, those over 0.1 Å from the start": {"H238": [-0.08, -0.45, -0.39], "H237": [-0.04, 0.28, -0.29], "N145": [0.2, 2.54, 0.18], "O189": [1.22, -0.87, -2.53], "Si153": [-1.08, 2.73, 1.2], "O193": [0.56, 1.0, 3.57], "Si151": [1.47, 3.57, 0.36], "O217": [-2.29, 3.61, 0.49], "O221": [-0.62, 3.58, 2.57], "O196": [1.25, 4.27, -2.41]}}, "run_times": ["r²SCAN relaxation in our DFT code (236 atoms): 60 s on 16 vCPUs (AMD EPYC).", "r²SCAN single point with a search for lower states in our DFT code, 5 runs (235 to 237 atoms): 93 to 678 s each on 16 vCPUs (AMD EPYC, Intel Xeon).", "sketches of the reaction's routes from a model of springs: 6 s on 2 vCPUs (AMD EPYC).", "searches for saddles and their ends with a learned potential, and not DFT (237 atoms): 108 s on one shared H100.", "r²SCAN single point in our DFT code, 3 runs (237 atoms): 35 to 94 s each on 16 vCPUs (AMD EPYC, Intel Xeon).", "r²SCAN relaxation of a reaction's end in our DFT code, 9 runs (235 to 237 atoms): 61 to 422 s each on 16 vCPUs (AMD EPYC, Intel Xeon).", "r²SCAN elastic band in our DFT code, 2 runs (237 atoms): 1,601 to 1,899 s each on 16 vCPUs (AMD EPYC, Intel Xeon).", "HSE06 single point with a search for lower states in our DFT code, 5 runs (235 to 237 atoms): 26 to 68 s each on one H200.", "HISS single point with a search for lower states in our DFT code, 5 runs (235 to 237 atoms): 42 to 249 s each on one H200.", "r²SCAN displacements of hydrogen in our DFT code, 3 runs (237 atoms): 234 to 295 s each on 16 vCPUs (AMD EPYC, Intel Xeon)."]}